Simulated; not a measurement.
{"formula": "V3MoCr2", "space_group": "P4/mmm", "property": "magnetic ground state among collinear orders", "method": {"name": "r²SCAN", "program": "dft", "known_error": "On metals of V to Ni other than oxides and halides in our tests, it told rightly whether a magnet has a net moment or is an antiferromagnet in 82 of 96, made strong magnets' net moments 14% too large on average, and gave moments to 13 of 22 that have no magnetic order. Its competing phases and elements may have used any of our builds. Put on one zero, their energies agreed within 0.13 meV per atom in nine of ten, but about one magnetic run in fifty ended in another state."}, "notes": ["The moments are spins alone, and a site's is that within a sphere whose radius is about 0.4 of its atom's shortest bond.", "A label such as V1 counts that element's sites, in the structure's order.", "r²SCAN puts the magnetic metals Cr, Fe and Co too low in energy beside many of their compounds, so one that has been made can seem unstable, most of all where that element is among its competing phases.", "Plain r²SCAN's moments in the antiferromagnetic metals that we tested were about right where the measured ones are large, but 1 to 2 μB too high where those are about 2 μB or less. Plain r²SCAN also gives moments, small or large, to many metals that have no magnetic order."], "caution": "Some of these results are doubtful; see the notes after them.", "structure": {"cell": {"a": 2.984, "c": 8.957}, "sites": [["V", "1a", 0, 0, 0], ["V", "2g", 0, 0, 0.3261], ["Mo", "1d", 0.5, 0.5, 0.5], ["Cr", "2h", 0.5, 0.5, 0.1633]], "relaxed_in": "r²SCAN", "starting_structure": "a calculated one from the Alexandria database"}, "values": {"magnetic_order": "antiferromagnetic", "kind_of_order_is_decided_in_this_method": true, "net_moment_μB_per_formula_unit": 0.0, "site_moments_μB": {"V1": [1.09, -1.09], "V2": [0.79, -0.79], "Cr": [1.68, -1.68]}, "list_of_orders": [{"order": "the ground state's order (spins opposed in all of the Cr–V2 pairs at 2.55 Å, all of the Cr–V1 pairs at 2.56 Å, none of the Cr–Cr pairs at 2.98 Å and all of the V2–V2 pairs at 3.14 Å)", "energy_meV_per_magnetic_atom": -12.8}, {"order": "Cr opposed to V (spins opposed in all of the Cr–V2 pairs at 2.55 Å, all of the Cr–V1 pairs at 2.56 Å, none of the Cr–Cr pairs at 2.98 Å and none of the V2–V2 pairs at 3.14 Å) (0.6 to 1.0 μB on V)", "energy_meV_per_magnetic_atom": 0}, {"order": "spins opposed in all of the Cr–V2 pairs at 2.55 Å, none of the Cr–Cr pairs at 2.98 Å and all of the V2–V2 pairs at 3.14 Å (0.6 μB on only 2/3 of the V and 1.1 μB on Cr)", "energy_meV_per_magnetic_atom": 14.8}]}, "ground_state": {"method": "r²SCAN", "program": "dft", "energy_above_hull_meV_per_atom": 44}, "notes_on_the_results": {"notes": ["By their coarse meshes of k-points, the list's energies can be several meV off.", "Spins are opposed in all of the Cr–V2 pairs at 2.56 Å and in all of the Cr–V1 pairs at 2.57 Å. The spins form alternating (001) layers, 1.5 to 3.1 Å apart.", "This is the lowest state found from 36 collinear starts. The list's distances and energies, per V or Cr atom, are from rougher runs with fewer k-points, on the structure relaxed from parallel spins. With the two compared states relaxed and with the full k-points, this state lies 14.5 meV per V or Cr atom below the state that parallel spins led to. Some spins of a parallel start turned over by themselves, so there is no relaxed parallel state to compare with. The list leaves out further states, from +22 up."]}}